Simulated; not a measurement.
{"formula": "Cs2PdSe8", "space_group": "I4_1/acd", "property": "relaxed structure and ground state", "method": {"name": "vdW-DF-cx", "program": "VASP 6.6.1", "in_general": "The crystal is relaxed with density functional theory in VASP, a plane-wave PAW code, using vdW-DF-cx, a nonlocal van der Waals functional, with spin. DFT starts from a learned potential's guess (PET-MAD or PET-OMat) where that lies near the starting structure, and from the starting structure too where the guess goes far. A few collinear magnetic orders are tried wherever a moment survives, and the relaxation keeps the starting symmetry unless such an order lowers it. All this is at 0 K, for perfectly ordered crystals, without zero-point energy, spin–orbit coupling or a Hubbard U. VASP gives the energies, forces and stresses, and our own optimiser moves the atoms and the cell, with the stress corrected for the finite cutoff."}, "structure": {"origin_choice": 2, "cell": {"a": 14.894, "c": 12.732}, "sites": [["Cs", "16f", 0.1119, 0.3619, 0.125], ["Pd", "8a", 0, 0.25, 0.375], ["Se", "32g", 0.0347, 0.0899, 0.8865], ["Se", "32g", 0.0944, 0.0024, 0.3448]], "relaxed_in": "vdW-DF-cx", "starting_structure": "a calculated one from the Materials Project", "before_relaxation": {"space_group": "I4_1/acd", "origin_choice": 2, "cell": {"a": 15.221, "c": 13.165}, "sites": [["Cs", "16f", 0.1156, 0.3656, 0.125], ["Pd", "8a", 0, 0.25, 0.375], ["Se", "32g", 0.0289, 0.0917, 0.8841], ["Se", "32g", 0.0928, 0.0047, 0.3404]]}}, "values": {"volume_Å3_per_atom": 32.1, "density_g_per_cm3": 4.72, "formation_energy_eV_per_atom": -0.486, "band_gap_eV": 1.09, "least_direct_gap_eV": 1.09, "magnetic_order": "none"}, "notes_on_the_results": {"notes": ["Relaxed Cs₂PdSe₈: space group I4_1/acd, 44 atoms in the primitive cell, 32.10 Å³ per atom, 4.72 g/cm³", "Neighbours: Cs has 10 Se at 3.59 to 4.11 Å and 2 Pd at 3.96 Å [2 more Se at 4.62 Å]. Pd has 4 Se at 2.45 Å [PdSe₄ square]. Se1 has 1 Se at 2.38 Å, 1 Pd at 2.45 Å (Se–Se–Pd 110°) and 3 Cs (2 at 3.59 and 1 at 3.81 Å). Se2 has 2 Se at 2.38 and 2.42 Å (104° apart) and 2 Cs at 3.74 and 4.11 Å.", "Formation energy: −0.486 eV per atom, from bcc Cs (space group Im-3m), fcc Pd (space group Fm-3m) and trigonal Se (space group P3_121).", "Magnetism: no moments survive from a start with parallel spins.", "Band gap (vdW-DF-cx): 1.09 eV, direct, at a point near k = (1, 0, 0.13). Here k is in the reciprocal axes of the conventional cell."]}, "run_times": {"this_calculation": ["The learned potential PET-MAD, first guess at the structure, which DFT may not use (44 atoms): 11 s on 4 vCPUs (Intel Xeon).", "VASP, vdW-DF-cx single point, 2 runs (44 atoms): 7.5 min (4 k-points, spin-polarised, light settings) and 15 min (3×3×3 k-mesh) on 32 vCPUs.", "The learned potential PET-OMat, finite-difference Hessian to precondition DFT's relaxation (44 atoms): 13 s on 4 vCPUs (AMD EPYC).", "VASP, vdW-DF-cx relaxation (44 atoms, 4 k-points, 5 steps): 41 min on 32 vCPUs (AMD EPYC).", "VASP, vdW-DF-cx single point with band energies (44 atoms, 2×2×2 k-mesh, bands at 51 k-points): 32 min on 32 vCPUs (Intel Xeon).", "Together these used 51 vCPU-hours."]}}